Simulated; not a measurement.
{"capacitor": "A film of polar (Pca2₁) ZrO₂ (001), 8 cation planes thick, at the polar bulk's lattice, between Mo(110) electrodes, with 1/2 O removed and 1/2 F added for each outermost cation at the top face", "model": "It's a periodic stack at 0 K, which starts as one domain with abrupt, coherent interfaces, though the search may move their outermost anions. One slab of the electrode joins the film's top to the next image's bottom, which shorts the capacitor. The cell's area is 80.0 Å², each plane has 6 of the film's cations, and the electrodes are strained onto it. Unless a change is named, the film starts stoichiometric, with each face ending in half of a plane of O, one for each outermost cation. Polarisation is counted from the cubic fluorite's, with every O kept between its two planes of cations.", "method": "Plane-wave PAW DFT in VASP 6.6.1 at 520 eV, with 2 irreducible k-points, Gaussian smearing of 0.15 eV and no spin. For each face the learned potential PET-MAD proposed structures, from a basin-hopping search of the registry and the outermost atoms' places, at one orientation of the electrode. Where it found several low ones, they were ranked by three DFT steps each, in a film of 6 cation planes whose middle was held as in the bulk. The whole stack's atoms and its third cell vector were then relaxed in r²SCAN+rVV10, with PET-MAD proposing the steps. Every other method is a single point on that structure. A barrier is the distance from the Fermi level to the film's band edge, extrapolated to its outermost cations along the straight line of the electrostatic potential at its middle's atoms, whose slope is the field. In a polar (001) fluorite that line is fitted with a tail from each face, which falls to 31% a plane, so its field is the one that the middle would have without the faces' distortions. r²SCAN+rVV10's edges are those of a crystal that repeats the film's middle, on a Γ-centred mesh and without spin–orbit coupling. Each other method's edges are those, moved by its difference from r²SCAN+rVV10 in the bulk. r²SCAN+rVV10, PBEsol, LDA and RPBE, whose gaps are too small, are each self-consistent in the whole stack, as is TASK, whose gap is wider. The values with HSE06's edges keep r²SCAN+rVV10's potential and Fermi level in the stack. The polarisation is the Berry phase of the crystal that repeats the middle, and the displacement field adds the electrons' response to the film's field, by PBEsol's optical permittivity. A layer's offset is null where it lacks a fifth or more of the bulk's anions. A contact is a pair within 1.2 times the sum of its covalent radii, and isn't a bond where anions lie between two metals.", "known_errors": "These ideal interfaces miss our marks against measured ones, which are rough, oxidised and full of defects. Our 52 barriers with HSE06's edges are a mean of 0.6 eV (28%) off, counting three that we couldn't calculate as wholly wrong, and their changes between electrodes 0.47 eV (94%), with 71% of signs right. In GaN the Fermi level always came out too near the valence band, by up to 1.2 eV. In our own tests, HSE06 in the whole stack differed from its edges alone by a mean of 0.15 eV, and by up to 0.7 (25%). An electrode twice as thick moved two stacks' barriers by up to 0.07 eV (3%), and Quantum ESPRESSO matched VASP's PBEsol barriers to a mean of 0.01 eV (under 1%). The barriers' changes on switching also miss our mark. Eight are a mean of 0.7 eV (130%) from measured ones, which is worse than guessing no change. SrRuO₃'s screening length on BaTiO₃ is 2.1 and 3.4 times two measured ones. An electrode twice as thick moved two stacks' changes by 0.05 eV (14 and 10%). The four built-in voltages that we checked against measurements were a mean of 1.3 V (about 190%) off, and two had the wrong sign. These energies have no measured values to be checked against. Faces of nearly the same energy can have very different barriers, and the search can miss a lower one. Between HfO₂, Hf₀.₅Zr₀.₅O₂ and ZrO₂ on one electrode, beyond the usual shift between those films, 30% of the barriers differed by over 0.25 eV (14% of their mean), and the worst by 2.5 eV, which can reverse the change on switching. So such a difference may come from the face that was found, and not from the film or electrode.", "numerical_checks": {"polarised_upwards": "The relaxation took 6 DFT points, and left a largest force of 0.015 eV/Å. With the faces' tails fitted, r²SCAN+rVV10's voltage across the film, as the top's barrier less the bottom's, is 0.17 V, where a plain line gives -0.05. A single point with spin ended with no moment over 0.05 µB. A finer k-mesh moves PBEsol's barriers by up to 0.006 eV (0.2% of its gap), and the voltage across the film from 0.148 to 0.154 V (by 4%).", "polarised_downwards": "The relaxation took 11 DFT points, and left a largest force of 0.027 eV/Å. With the faces' tails fitted, r²SCAN+rVV10's voltage across the film, as the top's barrier less the bottom's, is -0.03 V, where a plain line gives 0.10. A single point with spin ended with no moment over 0.05 µB. A finer k-mesh moves PBEsol's barriers by up to 0.017 eV (0.5% of its gap), and the voltage across the film from -0.035 to -0.042 V (by 18%)."}, "the_film's_bulk": {"lattice": "stress-free", "atoms_in_its_cell": 12, "that_cell's_r²SCAN+rVV10_edges_A": [5.269, 5.059, 5.081], "angles_deg": [90.0, 90.0, 90.0], "gaps_eV": {"r²SCAN+rVV10": 4.39, "PBEsol": 3.83, "LDA": 3.79, "RPBE": 3.93, "TASK": 5.1, "HSE06": 5.53}, "the_polar_phase's_r²SCAN+rVV10_polarisation_across_the_film_uC_per_cm2": 54.3, "its_PBEsol_optical_permittivity": 5.43}, "the_electrodes": {"crystal": "bcc Mo", "face": "Mo(110)", "r²SCAN+rVV10_bulk_a_b_c_A": [3.14, 3.14, 3.14], "principal_strains_to_fit_the_film_percent": [3.0, 1.2], "atomic_planes": 5, "atoms_in_its_first_plane": {"Mo": 11}}, "on_switching": {"about": "Each polarity has its own lowest interfaces, so these include any change in their bonding or registry, which a real electrode may not follow. The effective screening length is ε₀ times the barrier's change over the displacement field's, and is negative where that bonding outweighs the imperfect screening.", "the_bottom_electrode": {"electron_barrier_with_the_polarisation_pointing_away_less_towards_it_eV": {"r²SCAN+rVV10": 0.03, "PBEsol": 0.02, "LDA": 0.02, "RPBE": 0.02, "TASK": 0.04, "the_methods_agree_in_sign": "too close to tell", "PBEsol_on_a_finer_k-mesh": 0.0}, "r²SCAN+rVV10_effective_screening_length_A": 0.003}, "the_top_electrode": {"electron_barrier_with_the_polarisation_pointing_away_less_towards_it_eV": {"r²SCAN+rVV10": -0.24, "PBEsol": -0.2, "LDA": -0.19, "RPBE": -0.22, "TASK": -0.3, "the_methods_agree_in_sign": "yes", "PBEsol_on_a_finer_k-mesh": -0.2}, "r²SCAN+rVV10_effective_screening_length_A": -0.019}, "built-in_voltage_as_the_top's_electron_barrier_less_the_bottom's_interpolated_to_no_displacement_field_V": {"r²SCAN+rVV10": 0.06, "PBEsol": 0.05, "LDA": 0.06, "RPBE": 0.06, "TASK": 0.06, "the_methods_agree_in_sign": "yes"}, "mean_of_the_two_electron_barriers_upwards_less_downwards_eV": {"r²SCAN+rVV10": 0.14, "PBEsol": 0.11, "LDA": 0.11, "RPBE": 0.12, "TASK": 0.17, "the_methods_agree_in_sign": "yes"}, "energy_polarised_upwards_less_downwards_J_per_m2": {"r²SCAN+rVV10": -0.16, "PBEsol": -0.15, "LDA": -0.15, "RPBE": -0.13, "the_methods_agree_in_sign": "yes", "PBEsol_on_a_finer_k-mesh": -0.14}, "r²SCAN+rVV10_voltage_on_the_top_electrode_that_would_make_both_equally_stable_to_first_order_V": 0.14}, "what_the_change_does": {"about": "These are against the same capacitor with no change. The changed face was searched afresh, so they include any change in its reconstruction or registry, which can outweigh a small change's own effect. The O goes to O₂ and the F comes from F₂ at 0 K, with no zero-point energy or correction of the molecule's binding.", "without_the_change": "It stays polar, with 98% of the bulk's polarisation across its middle.", "polarised_upwards": {"outcome": "It stays polar, with 103% of the bulk's polarisation across its middle.", "shift_of_the_top's_electron_barrier_eV": {"r²SCAN+rVV10": 0.24, "PBEsol": 0.2, "LDA": 0.21, "RPBE": 0.22, "TASK": 0.27, "the_methods_agree_in_sign": "yes"}, "energy_of_the_change_eV_for_each_atom_replaced": {"r²SCAN+rVV10": 0.03, "PBEsol": 0.24, "LDA": 0.32, "RPBE": 0.07, "the_methods_agree_in_sign": "too close to tell", "PBEsol_on_a_finer_k-mesh": 0.25}}, "polarised_downwards": {"outcome": "It stays polar, with 99% of the bulk's polarisation across its middle.", "shift_of_the_top's_electron_barrier_eV": {"r²SCAN+rVV10": -0.02, "PBEsol": -0.01, "LDA": -0.01, "RPBE": -0.01, "TASK": -0.05, "the_methods_agree_in_sign": "too close to tell"}, "energy_of_the_change_eV_for_each_atom_replaced": {"r²SCAN+rVV10": 0.29, "PBEsol": 0.49, "LDA": 0.57, "RPBE": 0.28, "the_methods_agree_in_sign": "yes", "PBEsol_on_a_finer_k-mesh": 0.49}}}, "polarised_upwards": {"outcome": "It stays polar, with 103% of the bulk's polarisation across its middle.", "between_the_outermost_cation_planes_A": 17.7, "barriers_at_the_bottom_and_top_eV": {"HSE06's edges on r²SCAN+rVV10's line-up": {"for_electrons": [1.87, 2.04], "for_holes": [3.67, 3.5]}, "r²SCAN+rVV10": {"for_electrons": [1.46, 1.63], "for_holes": [2.94, 2.78]}, "PBEsol": {"for_electrons": [1.22, 1.37], "for_holes": [2.62, 2.47]}, "LDA": {"for_electrons": [1.18, 1.33], "for_holes": [2.62, 2.47]}, "RPBE": {"for_electrons": [1.27, 1.44], "for_holes": [2.67, 2.5]}, "TASK": {"for_electrons": [1.75, 1.95], "for_holes": [3.36, 3.17]}, "PBEsol_on_a_finer_k-mesh": {"for_electrons": [1.22, 1.38], "for_holes": [2.62, 2.46]}}, "upward_field_in_the_film_MV_per_cm": {"r²SCAN+rVV10": 0.9, "PBEsol": 0.8, "LDA": 0.8, "RPBE": 0.9, "TASK": 1.1}, "r²SCAN+rVV10_in_the_middle": {"upward_polarisation_of_its_structure_at_no_field_uC_per_cm2": 56.2, "upward_displacement_field_uC_per_cm2": 56.6, "strain_across_the_film_percent": -0.2}, "r²SCAN+rVV10_cation_planes_from_the_bottom": {"height_A": [0.0, 2.51, 5.06, 7.6, 10.14, 12.67, 15.18, 17.7], "cations'_offset_above_their_layer's_anions_A": [null, 0.28, 0.3, 0.3, 0.3, 0.31, 0.31, null], "that_offset_in_the_bulk_A": [0.29, 0.29, 0.29, 0.29, 0.29, 0.29, 0.29, 0.29], "states_at_the_Fermi_level_per_eV_and_cation": [0.088, 0.0053, 0.00027, 2.6e-05, 5e-05, 0.00065, 0.0079, 0.19], "cations'_mean_Bader_charge_e": [2.46, 2.68, 2.68, 2.68, 2.68, 2.68, 2.68, 2.22]}, "r²SCAN+rVV10_interfaces": {"bottom": {"outermost_cations_to_the_electrode's_first_plane_A": 2.8, "that_plane's_buckling_A": 0.28, "outermost_non-metals'_heights_beyond_those_cations_A": {"O": [1.16, 1.2, 1.24, 1.37, 1.37, 1.51]}, "contacts_from_the_film_to_the_electrode": [{"pair": "O–Mo", "per_nm2": 18.8, "shortest_and_mean_A": [2.06, 2.18]}, {"pair": "Zr–Mo", "per_nm2": 26.3, "shortest_and_mean_A": [2.94, 3.42]}], "Bader_charge_of_the_electrode's_nearer_half_e_per_nm2": 3.12, "outermost_non-metals'_mean_Bader_charges_e": {"O": -1.24}, "search": "PET-MAD relaxed 192 structures, and DFT tried 4. In J/m² over the chosen one they had 0.00, 0.04, 0.07, 0.21 in r²SCAN+rVV10, roughly, and 0.00, 0.04, 0.13, 0.20 on PET-MAD."}, "top": {"outermost_cations_to_the_electrode's_first_plane_A": 2.57, "that_plane's_buckling_A": 0.32, "outermost_non-metals'_heights_beyond_those_cations_A": {"F": [0.01, 0.18, 0.48], "O": [0.28, 0.34, 0.84]}, "contacts_from_the_film_to_the_electrode": [{"pair": "O–Mo", "per_nm2": 5.0, "shortest_and_mean_A": [2.14, 2.18]}, {"pair": "F–Mo", "per_nm2": 2.5, "shortest_and_mean_A": [2.24, 2.3]}, {"pair": "Zr–Mo", "per_nm2": 33.8, "shortest_and_mean_A": [2.75, 3.38]}], "Bader_charge_of_the_electrode's_nearer_half_e_per_nm2": -1.18, "outermost_non-metals'_mean_Bader_charges_e": {"F": -0.82, "O": -1.27}, "search": "PET-MAD relaxed 192 structures, and DFT tried 4. In J/m² over the chosen one they had 0.00, 0.21, 0.04, 0.03 in r²SCAN+rVV10, roughly, and 0.00, 0.02, 0.03, 0.04 on PET-MAD."}}, "r²SCAN+rVV10_structure": {"formula": "O93Zr48F3Mo55", "cell_A": [[5.269, 0.0, 0.0], [0.0, 15.177, 0.0], [-2.168, 1.797, 31.698]], "only_these_atoms_are_printed": "those from 0.7 Å inside the outermost cations' planes to 3.7 Å outside", "atoms_x_y_z_A": "Mo 3.43 13.20 -2.95; Mo 0.67 14.72 -2.95; Mo 2.11 6.35 -2.89; Mo 3.89 10.63 -2.86; Mo 4.93 5.02 -2.85; Mo 2.44 3.51 -2.76; Mo 0.98 11.91 -2.73; Mo 1.54 9.36 -2.72; Mo 3.00 0.78 -2.70; Mo 5.20 2.11 -2.68; Mo 4.38 7.67 -2.67; O 1.35 4.97 -1.51; O 4.15 3.70 -1.37; O 3.39 9.20 -1.37; O 0.73 13.49 -1.24; O 3.31 14.37 -1.20; O 0.65 8.35 -1.16; Zr 5.09 15.06 -0.07; Zr 2.46 7.69 -0.02; Zr 5.10 10.05 -0.02; Zr 2.44 12.77 -0.02; Zr 2.60 2.54 0.03; Zr 5.15 5.03 0.09; O 0.82 1.59 0.60; O 3.42 6.02 0.69; O 3.42 11.08 0.70; Zr 0.19 2.71 17.65; Zr 2.84 4.97 17.65; F 4.96 5.67 17.71; Zr 0.05 12.81 17.72; Zr 0.35 7.69 17.73; Zr 2.94 9.98 17.73; Zr 2.71 14.96 17.76; F 2.03 11.94 17.88; O 2.23 6.84 17.99; O 4.68 10.93 18.05; F 3.91 1.40 18.18; O 1.30 1.23 18.55; Mo 2.64 6.97 20.10; Mo 4.61 10.94 20.19; Mo 1.84 12.36 20.21; Mo 1.20 15.04 20.22; Mo 0.23 5.40 20.24; Mo 4.16 13.74 20.27; Mo 1.03 2.65 20.27; Mo 3.30 4.09 20.32; Mo 4.95 8.22 20.37; Mo 2.14 9.57 20.38; Mo 3.78 1.32 20.42"}}, "polarised_downwards": {"outcome": "It stays polar, with 99% of the bulk's polarisation across its middle.", "between_the_outermost_cation_planes_A": 17.73, "barriers_at_the_bottom_and_top_eV": {"HSE06's edges on r²SCAN+rVV10's line-up": {"for_electrons": [1.84, 1.8], "for_holes": [3.72, 3.75]}, "r²SCAN+rVV10": {"for_electrons": [1.43, 1.39], "for_holes": [2.99, 3.02]}, "PBEsol": {"for_electrons": [1.2, 1.17], "for_holes": [2.65, 2.68]}, "LDA": {"for_electrons": [1.16, 1.13], "for_holes": [2.66, 2.68]}, "RPBE": {"for_electrons": [1.26, 1.22], "for_holes": [2.7, 2.73]}, "TASK": {"for_electrons": [1.72, 1.65], "for_holes": [3.41, 3.47]}, "PBEsol_on_a_finer_k-mesh": {"for_electrons": [1.22, 1.18], "for_holes": [2.63, 2.67]}}, "upward_field_in_the_film_MV_per_cm": {"r²SCAN+rVV10": -0.2, "PBEsol": -0.2, "LDA": -0.1, "RPBE": -0.2, "TASK": -0.4}, "r²SCAN+rVV10_in_the_middle": {"upward_polarisation_of_its_structure_at_no_field_uC_per_cm2": -53.7, "upward_displacement_field_uC_per_cm2": -53.8, "strain_across_the_film_percent": -0.1}, "r²SCAN+rVV10_cation_planes_from_the_bottom": {"height_A": [0.0, 2.5, 5.03, 7.57, 10.11, 12.65, 15.2, 17.73], "cations'_offset_above_their_layer's_anions_A": [null, -0.29, -0.29, -0.29, -0.29, -0.28, -0.27, null], "that_offset_in_the_bulk_A": [-0.29, -0.29, -0.29, -0.29, -0.29, -0.29, -0.29, -0.29], "states_at_the_Fermi_level_per_eV_and_cation": [0.16, 0.0082, 0.00063, 5.2e-05, 3.9e-05, 0.00043, 0.0076, 0.11], "cations'_mean_Bader_charge_e": [2.27, 2.67, 2.68, 2.68, 2.68, 2.68, 2.68, 2.44]}, "r²SCAN+rVV10_interfaces": {"bottom": {"outermost_cations_to_the_electrode's_first_plane_A": 2.57, "that_plane's_buckling_A": 0.31, "outermost_non-metals'_heights_beyond_those_cations_A": {"O": [0.29, 0.37, 0.49, 0.84, 0.86, 1.12]}, "contacts_from_the_film_to_the_electrode": [{"pair": "O–Mo", "per_nm2": 11.3, "shortest_and_mean_A": [2.09, 2.16]}, {"pair": "Zr–Mo", "per_nm2": 27.5, "shortest_and_mean_A": [2.79, 3.23]}], "the_film_is_reconstructed_here": "Its atoms under the outermost cations lie up to 0.7 Å from the bulk's sites.", "Bader_charge_of_the_electrode's_nearer_half_e_per_nm2": 0.44, "outermost_non-metals'_mean_Bader_charges_e": {"O": -1.26}, "search": "PET-MAD relaxed 192 structures, and DFT tried 4. In J/m² over the chosen one they had 0.16, 0.07, 0.00, 0.05 in r²SCAN+rVV10, roughly, and -0.09, -0.02, 0.00, 0.00 on PET-MAD."}, "top": {"outermost_cations_to_the_electrode's_first_plane_A": 2.87, "that_plane's_buckling_A": 0.37, "outermost_non-metals'_heights_beyond_those_cations_A": {"F": [0.98, 1.12, 1.26], "O": [1.18, 1.19, 1.39]}, "contacts_from_the_film_to_the_electrode": [{"pair": "O–Mo", "per_nm2": 8.8, "shortest_and_mean_A": [2.11, 2.17]}, {"pair": "F–Mo", "per_nm2": 6.3, "shortest_and_mean_A": [2.17, 2.27]}, {"pair": "Zr–Mo", "per_nm2": 25.0, "shortest_and_mean_A": [2.92, 3.44]}], "Bader_charge_of_the_electrode's_nearer_half_e_per_nm2": 1.44, "outermost_non-metals'_mean_Bader_charges_e": {"F": -0.79, "O": -1.26}, "search": "PET-MAD relaxed 192 structures, and DFT tried 4. In J/m² over the chosen one they had 0.00, 0.06, 0.01, 0.01 in r²SCAN+rVV10, roughly, and 0.00, 0.02, 0.04, 0.05 on PET-MAD."}}, "r²SCAN+rVV10_structure": {"formula": "O93Zr48F3Mo55", "cell_A": [[5.269, 0.0, 0.0], [0.0, 15.177, 0.0], [1.72, 7.161, 31.785]], "only_these_atoms_are_printed": "those from 0.7 Å inside the outermost cations' planes to 3.7 Å outside", "atoms_x_y_z_A": "Mo 2.77 10.68 -2.73; Mo 5.19 12.09 -2.72; Mo 0.87 6.52 -2.61; Mo 1.21 3.77 -2.59; Mo 2.19 13.42 -2.57; Mo 3.80 5.16 -2.57; Mo 1.54 1.05 -2.57; Mo 3.92 2.39 -2.56; Mo 0.48 9.30 -2.46; Mo 4.53 14.90 -2.46; Mo 3.19 7.81 -2.42; O 4.08 11.15 -1.12; O 3.78 3.76 -0.86; O 3.49 13.72 -0.84; O 1.13 3.90 -0.49; O 0.63 9.30 -0.37; O 3.22 8.17 -0.29; Zr 2.48 5.27 -0.09; Zr 2.49 0.14 -0.07; Zr 5.19 2.39 -0.07; Zr 5.14 7.45 -0.02; Zr 2.53 10.04 0.06; Zr 5.05 12.62 0.19; O 1.82 4.08 17.09; Zr 0.13 0.07 17.57; Zr 2.80 12.63 17.61; Zr 2.87 2.46 17.77; Zr 0.04 10.17 17.79; Zr 2.75 7.57 17.81; Zr 0.10 5.10 17.81; F 1.88 0.78 18.71; F 1.02 13.42 18.85; O 4.21 11.67 18.90; O 4.55 1.41 18.91; F 3.62 14.18 18.99; O 4.52 6.71 19.12; Mo 1.02 6.89 20.44; Mo 3.18 10.74 20.50; Mo 3.63 8.17 20.53; Mo 4.42 2.75 20.54; Mo 0.25 12.20 20.55; Mo 3.84 5.35 20.57; Mo 1.54 4.09 20.59; Mo 0.88 9.56 20.59; Mo 4.71 0.07 20.70; Mo 1.93 1.40 20.78; Mo 2.42 13.68 20.81"}}, "run_times": ["r²SCAN+rVV10 relaxation of the film's bulk crystal in VASP (12 atoms): 608 s on 32 vCPUs (AMD EPYC).", "r²SCAN+rVV10, PBEsol, LDA, RPBE, TASK band edges of the film's bulk crystal in VASP (12 atoms): 92 s on 32 vCPUs (AMD EPYC).", "HSE06 band edges of the film's bulk crystal in VASP (12 atoms): 2,387 s on 32 vCPUs (AMD EPYC).", "r²SCAN+rVV10 Berry phases and PBEsol optical permittivity of the film's bulk crystal in VASP (12 atoms): 736 s on 32 vCPUs (AMD EPYC).", "r²SCAN+rVV10 relaxation of an electrode's bulk crystal in VASP (2 atoms): 164 s on 16 vCPUs (AMD EPYC).", "r²SCAN+rVV10 relaxation and single points of a molecule in VASP, 2 runs (2 atoms): 257 to 313 s each on 16 vCPUs (AMD EPYC).", "search for an interface's structure with the learned potential PET-MAD, 4 runs (127 atoms): 561 to 816 s each on 32 vCPUs (AMD EPYC).", "first relaxation of a capacitor with the learned potential PET-MAD, 18 runs (163 to 199 atoms): 13 to 83 s each on 8 vCPUs (AMD EPYC, Intel Xeon).", "r²SCAN+rVV10 relaxation of a capacitor in VASP, with steps from PET-MAD, 20 runs (163 to 199 atoms): 1,566 to 7,386 s each on 32 vCPUs (AMD EPYC, Intel Xeon).", "r²SCAN+rVV10 single point of a capacitor in VASP, with Bader charges by critic2, 3 runs (199 atoms): 1,140 to 1,724 s each on 32 vCPUs (AMD EPYC, Intel Xeon).", "PBEsol, LDA, RPBE single points of a capacitor in VASP, 3 runs (199 atoms): 1,528 to 1,801 s each on 32 vCPUs (AMD EPYC).", "PBEsol single point of a capacitor in VASP, 3 runs (199 atoms): 1,058 to 1,184 s each on 32 vCPUs (AMD EPYC, Intel Xeon).", "r²SCAN+rVV10 single point of a capacitor with spin in VASP, 3 runs (199 atoms): 2,459 to 3,498 s each on 32 vCPUs (AMD EPYC).", "TASK single point of a capacitor in VASP, 3 runs (199 atoms): 1,319 to 1,677 s each on 32 vCPUs (AMD EPYC).", "r²SCAN+rVV10 band edges and Berry phase of a crystal that repeats the film's middle in VASP, 3 runs (12 atoms): 86 to 149 s each on 32 vCPUs (AMD EPYC, Intel Xeon)."]}